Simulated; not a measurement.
{"formula": "Mg4Se3S", "space_group": "Pm-3m", "property": "elastic stiffness", "method": {"name": "r²SCAN, from the stresses under strains of about 1% with the atoms relaxed, at 0 K", "program": "dft", "known_error": "In our tests of r²SCAN on semiconductors and insulators without moments, the bulk modulus was typically 6% from the measured one (167 crystals), and the shear modulus 4%, mostly too high (57)."}, "notes": ["The constants are the independent ones, in Voigt's notation.", "The first three moduli are a polycrystal's, as Hill's means of Reuss's and Voigt's bounds, and they give the sound speeds and the Debye temperature. The hydrostatic bulk modulus is a single crystal's, in the limit of zero pressure. The minimum conductivity is Cahill's estimate of what vibrations alone would carry in the same solid fully disordered, at high temperature, and isn't the crystal's.", "An elastically stable crystal can still have unstable vibrations.", "The remaining notes are on the crystal's structure and ground state.", "The gap in r²SCAN is typically 20 to 30% too narrow, by our tests."], "caution": "The crystal's structure or ground state is in some doubt; see the notes after the results.", "values": {"bulk_modulus_GPa": 69.1, "shear_modulus_GPa": 48.8, "young_modulus_GPa": 118, "poisson_ratio": 0.21, "elastically_stable": true, "elastic_constants_GPa": {"C11": 130, "C12": 38.5, "C44": 50.9}, "density_g_per_cm3": 3.84, "hydrostatic_bulk_modulus_GPa": 69.1, "bulk_modulus_bounds_GPa": [69.1, 69.1], "shear_modulus_bounds_GPa": [48.7, 48.9], "universal_anisotropy_index": 0.02, "bulk_over_shear_modulus": 1.42, "young_moduli_along_x_y_z_GPa": [113, 113, 113], "linear_compressibilities_along_x_y_z_per_TPa": [4.83, 4.83, 4.83], "longitudinal_sound_speed_km_per_s": 5.91, "transverse_sound_speed_km_per_s": 3.56, "mean_sound_speed_km_per_s": 3.94, "debye_temperature_K": 434, "minimum_lattice_thermal_conductivity_W_per_m_K": 0.99}, "structure": {"cell": {"a": 5.41}, "sites": [["Mg", "1a", 0, 0, 0], ["Mg", "3c", 0, 0.5, 0.5], ["Se", "3d", 0.5, 0, 0], ["S", "1b", 0.5, 0.5, 0.5]], "relaxed_in": "r²SCAN", "starting_structure": "a calculated one from the Alexandria database"}, "ground_state": {"method": "r²SCAN", "program": "dft", "energy_above_hull_meV_per_atom": 24, "magnetic_order": "none"}, "notes_on_the_results": {"notes": ["The remaining notes are on the crystal's structure and ground state.", "Another structure of this formula, one from Alexandria in space group Pmn2_1, lies 16 meV per atom below the crystal."]}, "run_times": {"this_property": ["r²SCAN relaxation in a fixed cell for the elastic constants, 2 runs (8 atoms, 108 k-points, 1 step): 8 to 9 s each on 4 vCPUs (AMD EPYC)."]}}